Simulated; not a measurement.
{"formula": "Zr6MoRh", "space_group": "I4/mmm", "property": "relaxed structure and formation energy", "method": {"name": "r²SCAN", "program": "dft", "known_error": "On alloys and other crystals with few anions or none in our tests, it missed measured formation enthalpies by 0.05 eV per atom and volumes by 1.5% on average. Its competing phases and elements may have used any of our builds. Put on one zero, their energies agreed within 0.13 meV per atom in nine of ten, but about one magnetic run in fifty ended in another state."}, "notes": ["A learned potential took the relaxation's first steps, and DFT finished it. No distortion of lower symmetry was looked for, except any that an order of spins or orbitals brings, so the crystal may be unstable against one.", "The hull is built from a list of measured and predicted phases of these elements, in the same method. Most of those were relaxed by a learned potential and then loosely by DFT, which in a few left the potential's cell as it was.", "In our tests the cohesive energies of 22 transition metals missed by 0.4 eV per atom on average, and a compound carries its elements' errors in proportion.", "The states at the Fermi level are averaged over about 0.1 eV.", "A label such as Zr1 counts that element's sites, in the structure's order.", "The formation energy is relative to ω-Zr (lower in r²SCAN than its usual form), bcc Mo and fcc Rh.", "Our list of phases has no other structure of this formula, so none was compared."], "structure": {"cell": {"a": 4.69, "c": 14.921}, "sites": [["Zr", "4e", 0, 0, 0.2434], ["Zr", "8g", 0, 0.5, 0.1084], ["Mo", "2a", 0, 0, 0], ["Rh", "2b", 0, 0, 0.5]], "relaxed_in": "r²SCAN", "before_relaxation": {"source": "a calculated one from the Alexandria database", "space_group": "I4/mmm", "cell": {"a": 4.709, "c": 14.912}, "sites": [["Zr", "4e", 0, 0, 0.2439], ["Zr", "8g", 0, 0.5, 0.1093], ["Mo", "2a", 0, 0, 0], ["Rh", "2b", 0, 0, 0.5]]}}, "values": {"formation_energy_eV_per_atom": -0.198, "energy_above_hull_meV_per_atom": 48, "cohesive_energy_eV_per_atom": 5.85, "band_gap_eV": 0.0, "states_at_fermi_level_per_eV_per_atom": 1.03, "unenhanced_sommerfeld_coefficient_mJ_per_K2_per_mol_of_atoms": 2.42, "density_g_per_cm3": 7.55, "volume_Å3_per_atom": 20.51, "magnetic_order": "none", "dimensions_of_bonding": 3, "is_polar": false, "nearest_neighbours_Å": {"Zr–Mo": 2.85, "Zr–Rh": 2.85, "Zr–Zr": 3.09}, "neighbours": {"Zr1": "12 Zr (4 at 3.09, 4 at 3.22 and 4 at 3.32 Å)", "Zr2": "2 Mo at 2.85 Å, 2 Rh at 2.85 Å and 9 Zr at 3.09 to 3.32 Å", "Mo": "8 Zr at 2.85 Å and 4 Rh at 3.32 Å", "Rh": "8 Zr at 2.85 Å and 4 Mo at 3.32 Å"}, "lowest_mixture_of_other_formulas": [{"formula": "Zr7Rh3", "space_group": "P6_3mc", "share_of_atoms": 0.417, "formation_energy_eV_per_atom": -0.532, "structure_is_from": "Alexandria"}, {"formula": "Zr", "share_of_atoms": 0.396}, {"formula": "ZrMo2", "space_group": "Fd-3m", "share_of_atoms": 0.188, "formation_energy_eV_per_atom": -0.13, "structure_is_from": "the Materials Project"}], "energy_above_that_mixture_meV_per_atom": 48}, "notes_on_the_results": {"notes": ["No lower state came from starting with parallel or opposed spins."]}, "run_times": {"relaxation_and_ground_state": ["The learned potential PET-MAD, first guess at the structure, which DFT may not use (8 atoms): 12 s on 4 vCPUs (Intel Xeon).", "r²SCAN single point, 21 runs: from 6 s (8 atoms, 256 k-points, light settings) to 35 s (16 atoms, 128 k-points, spin-polarised, light settings) on 4 vCPUs (AMD EPYC), summing to 5.1 min.", "r²SCAN relaxation (8 atoms, 243 k-points, 5 steps): 17 s on 4 vCPUs (AMD EPYC).", "r²SCAN single point with band energies (8 atoms, 288 k-points, bands at 128 k-points): 13 s on 4 vCPUs (AMD EPYC).", "Together these used 23 vCPU-minutes."]}}